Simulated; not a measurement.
{"formula": "La2AgGa7", "space_group": "P4mm", "property": "relaxed structure and formation energy", "method": {"name": "r²SCAN", "program": "dft", "known_error": "On alloys and other crystals with few anions or none in our tests, it missed measured formation enthalpies by 0.05 eV per atom and volumes by 1.5% on average. Its competing phases and elements may have used any of our builds. Put on one zero, their energies agreed within 0.13 meV per atom in nine of ten, but about one magnetic run in fifty ended in another state."}, "notes": ["A learned potential took the relaxation's first steps, and DFT finished it. No distortion of lower symmetry was looked for, except any that an order of spins or orbitals brings, so the crystal may be unstable against one.", "The hull is built from a list of measured and predicted phases of these elements, in the same method. Most of those were relaxed by a learned potential and then loosely by DFT, which in a few left the potential's cell as it was.", "In our tests the cohesive energies of 22 transition metals missed by 0.4 eV per atom on average, and a compound carries its elements' errors in proportion.", "The states at the Fermi level are averaged over about 0.1 eV.", "A label such as La1 counts that element's sites, in the structure's order.", "The formation energy is relative to double hcp La, fcc Ag and α-Ga."], "structure": {"cell": {"a": 4.415, "c": 10.538}, "sites": [["La", "1a", 0, 0, 0], ["La", "1b", 0.5, 0.5, 0.4969], ["Ag", "1a", 0, 0, 0.6242], ["Ga", "1a", 0, 0, 0.3847], ["Ga", "1b", 0.5, 0.5, 0.1209], ["Ga", "1b", 0.5, 0.5, 0.8864], ["Ga", "2c", 0.5, 0, 0.2504], ["Ga", "2c", 0.5, 0, 0.7536]], "relaxed_in": "r²SCAN", "before_relaxation": {"source": "a guess, made by putting other elements into another crystal's structure, and relaxing or resizing it with learned potentials", "space_group": "P4mm", "cell": {"a": 4.375, "c": 10.563}, "sites": [["La", "1a", 0, 0, 0], ["La", "1b", 0.5, 0.5, 0.4972], ["Ag", "1a", 0, 0, 0.6233], ["Ga", "1a", 0, 0, 0.3848], ["Ga", "1b", 0.5, 0.5, 0.12], ["Ga", "1b", 0.5, 0.5, 0.8871], ["Ga", "2c", 0.5, 0, 0.2512], ["Ga", "2c", 0.5, 0, 0.7541]]}}, "values": {"formation_energy_eV_per_atom": -0.563, "energy_above_hull_meV_per_atom": 6, "cohesive_energy_eV_per_atom": 3.62, "band_gap_eV": 0.0, "states_at_fermi_level_per_eV_per_atom": 0.26, "unenhanced_sommerfeld_coefficient_mJ_per_K2_per_mol_of_atoms": 0.61, "density_g_per_cm3": 7.06, "volume_Å3_per_atom": 20.54, "magnetic_order": "none", "dimensions_of_bonding": 3, "is_polar": true, "nearest_neighbours_Å": {"Ga–Ga": 2.47, "Ag–Ga": 2.52, "La–Ga": 3.34}, "neighbours": {"La1": "16 Ga at 3.34 to 3.44 Å", "La2": "12 Ga (4 at 3.34, 4 at 3.41 and 4 at 3.49 Å) and 4 Ag at 3.40 Å", "Ag": "5 Ga (1 at 2.52 and 4 at 2.59 Å) and 4 La at 3.40 Å", "Ga1": "1 Ag at 2.52 Å, 4 Ga at 2.62 Å and 4 La at 3.34 Å", "Ga2 and Ga3": "5 Ga at 2.47 to 2.61 Å and 4 La at 3.34 to 3.37 Å", "Ga4": "8 Ga (2 at 2.60, 2 at 2.62 and 4 at 3.12 Å) and 4 La (2 at 3.41 and 2 at 3.44 Å) [distorted cuboctahedron]", "Ga5": "2 Ag at 2.59 Å, 6 Ga (2 at 2.61 and 4 at 3.12 Å) and 4 La (2 at 3.41 and 2 at 3.49 Å) [distorted cuboctahedron]"}, "lowest_mixture_of_other_formulas": [{"formula": "LaAgGa3", "space_group": "I-4m2", "share_of_atoms": 0.5, "formation_energy_eV_per_atom": -0.572, "structure_is_by_analogy": true}, {"formula": "LaGa3", "space_group": "C2/m", "share_of_atoms": 0.267, "formation_energy_eV_per_atom": -0.682, "structure_is_by_analogy": true}, {"formula": "LaGa6", "space_group": "C2/m", "share_of_atoms": 0.233, "formation_energy_eV_per_atom": -0.419, "structure_is_from": "our own calculations"}], "energy_above_that_mixture_meV_per_atom": 3}, "notes_on_the_results": {"notes": ["The crystal lies 6 meV per atom above another structure of this formula, one from OQMD in space group P-4m2. That structure has a formation energy of −0.569 eV per atom and 20.4 Å³ per atom, and is listed with 10 atoms in its primitive cell. On its own mesh of k-points, that structure's gap is zero in r²SCAN.", "The relaxed crystal is itself among the listed phases, one built by analogy with a form of La₂AuGa₇.", "No lower state came from starting with parallel spins.", "It has no gap, as the valence and conduction bands overlap, by at least 0.66 eV."]}, "run_times": {"relaxation_and_ground_state": ["The learned potential PET-MAD, first guess at the structure, which DFT may not use (10 atoms): 11 s on 4 vCPUs (Intel Xeon).", "r²SCAN single point, 5 runs (10 atoms): from 13 s (192 k-points, light settings) to 24 s (432 k-points) on 4 vCPUs (AMD EPYC), summing to 93 s.", "r²SCAN relaxation (10 atoms, 196 k-points, 4 steps): 12 s on 16 vCPUs (AMD EPYC).", "r²SCAN single point with band energies, 2 runs (10 atoms, 256 k-points): 14 s (bands at 121 k-points) and 15 s (bands at 356 k-points) on 16 vCPUs (AMD EPYC).", "r²SCAN single point with band energies, 2 runs (10 atoms, 256 k-points): 20 s (bands at 27 k-points) and 21 s (bands at 15 k-points) on 4 vCPUs (AMD EPYC).", "Together these used 21 vCPU-minutes."]}}